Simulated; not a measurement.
{"formula": "ErTaO4", "space_group": "P2/c", "property": "elastic stiffness", "method": {"name": "r²SCAN, from the stresses under strains of about 1% with the atoms relaxed, at 0 K", "program": "our DFT code", "known_error": "In our tests of r²SCAN on semiconductors and insulators without moments, the bulk modulus was typically 6% from the measured one (167 crystals), and the shear modulus 4%, mostly too high (57)."}, "notes": ["The constants are the independent ones, in Voigt's notation, with x along a and y in the plane of a and b.", "The first three moduli are a polycrystal's, as Hill's means of Reuss's and Voigt's bounds, and they give the sound speeds and the Debye temperature. The hydrostatic bulk modulus is a single crystal's, in the limit of zero pressure. The minimum conductivity is Cahill's estimate of what vibrations alone would carry in the same solid fully disordered, at high temperature, and isn't the crystal's.", "An elastically stable crystal can still have unstable vibrations.", "With 4f held in the core, any softening from those electrons' order or their response to a strain is left out. In our tests on 19 such crystals of trivalent lanthanides, eight of them elements, the bulk modulus was typically 4% from the measured one.", "The values leave out spin–orbit coupling.", "The remaining notes are on the crystal's structure and ground state.", "Er is calculated as trivalent, with its 4f electrons held in the core, so their moment and levels are left out. Its PAW file is pslibrary's, regenerated with an added f projector that was set by agreement with VASP.", "The gap in r²SCAN is usually too narrow, but the 4f levels that are left out, above all Pr's and Tb's, can really lie inside a wide gap, and make the real one narrower still.", "The ground state's values with spin–orbit coupling are our DFT code's without it, plus the changes that VASP finds in r²SCAN, since our DFT code can't add it with our PAW files that hold 4f electrons in the core."], "structure": {"cell": {"a": 5.077, "b": 5.405, "c": 5.265, "beta": 96.34}, "sites": [["Er", "2e", 0, 0.2344, 0.25], ["Ta", "2f", 0.5, 0.6978, 0.25], ["O", "4g", 0.2495, 0.0802, 0.596], ["O", "4g", 0.2655, 0.4375, 0.9913]], "relaxed_in": "r²SCAN", "starting_structure": "a calculated one from the Materials Project"}, "values": {"bulk_modulus_GPa": 163, "shear_modulus_GPa": 78.6, "young_modulus_GPa": 203, "poisson_ratio": 0.29, "elastically_stable": true, "elastic_constants_GPa": {"C11": 341, "C12": 94.3, "C13": 131, "C22": 197, "C23": 98.6, "C33": 345, "C44": 62.7, "C55": 78.5, "C66": 76.9, "C15": 19.5, "C25": -7.2, "C35": 14.4, "C46": -3.3}, "density_g_per_cm3": 9.53, "hydrostatic_bulk_modulus_GPa": 155, "bulk_modulus_bounds_GPa": [155, 170], "shear_modulus_bounds_GPa": [76.2, 80.9], "universal_anisotropy_index": 0.41, "bulk_over_shear_modulus": 2.07, "young_moduli_along_x_y_z_GPa": [268, 156, 270], "linear_compressibilities_along_x_y_z_per_TPa": [1.41, 3.73, 1.31], "longitudinal_sound_speed_km_per_s": 5.3, "transverse_sound_speed_km_per_s": 2.87, "mean_sound_speed_km_per_s": 3.2, "debye_temperature_K": 417, "minimum_lattice_thermal_conductivity_W_per_m_K": 1.2}, "ground_state": {"method": "r²SCAN", "program": "our DFT code", "energy_above_hull_meV_per_atom": 0, "magnetic_order_without_4f_moments": "none"}, "run_times": {"this_property": ["Our DFT code, r²SCAN relaxation in a fixed cell for the elastic constants, 6 runs (12 atoms, 126 k-points): from 18 s (6 steps) to 64 s (5 steps) on 4 vCPUs (Intel Xeon), summing to 3.0 min.", "Our DFT code, r²SCAN relaxation in a fixed cell for the elastic constants, 3 runs (12 atoms, 126 k-points): from 8 s to 20 s (both of those: 5 steps) on 16 vCPUs (AMD EPYC), summing to 36 s.", "Together these used 22 vCPU-minutes."]}}